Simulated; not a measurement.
{"formula": "AgNiSbS3", "space_group": "P2_12_12_1", "property": "point defect", "of": {"defect": "Ni on Ag's site"}, "method": {"name": "HSE06 supercell at one k-point, with the atoms held where r²SCAN left them after a search in PBEsol, and corrected for its size", "program": "VASP 6.6.1, with our DFT code for the band gap and the permittivities, and pydefect 0.10.1 for the correction"}, "notes": ["Charges from +3 to −1 were calculated, in a supercell of 96 atoms whose images lie 12.8 Å apart. There, at one mean-value k-point, away from Γ, VASP relaxed 25 defect structures with PBEsol, and then, with r²SCAN, the best at each charge that the defect held. A relaxation stops, often at its first step in the second functional, once it is predicted to gain under 4 meV more in the first or 8 meV in the second, and that gain is counted. One that runs out of steps may have up to 50 meV left. The size correction (after Kumagai and Oba) uses a static permittivity of 15 to 21 by axis.", "Where Ni has a partly filled d or f shell, its levels are less sure, since its structures and spins come from semilocal functionals, and a hybrid too can misplace such a shell.", "Only the nearest neighbours are listed, so longer bonds may be left out.", "The remaining notes are on the crystal's structure and ground state.", "r²SCAN puts Cu's and Ag's filled d levels too high, so such a compound's gap is typically 0.6 to 1.1 eV too narrow, and can close."], "structure": {"cell": {"a": 5.075, "b": 7.727, "c": 13.024}, "sites": [["Ag", "4a", 0.0277, 0.1283, 0.4399], ["Ni", "4a", 0.018, 0.6125, 0.7445], ["Sb", "4a", -0.0054, 0.1524, 0.1333], ["S", "4a", 0.1638, 0.1246, 0.911], ["S", "4a", 0.1952, 0.3563, 0.7097], ["S", "4a", 0.2126, 0.6047, 0.8942]], "relaxed_in": "r²SCAN", "starting_structure": "a calculated one from the Open Quantum Materials Database"}, "values": {"host_band_gap_eV": 1.72, "stable_charges": [1, 0], "transition_levels": [{"charges": "+1/0", "above_valence_band_eV": 0.89, "below_conduction_band_eV": 0.83}]}, "ground_state": {"method": "r²SCAN", "program": "our DFT code", "energy_above_hull_meV_per_atom": 33, "magnetic_order": "none"}, "notes_on_the_results": {"notes": ["VASP then ran HSE06 on three of the defect's structures and on the perfect cell, with the atoms held. Those are the states that were stable in r²SCAN or might become so, with any other spin that lay lowest in PBEsol but that neither of the two could hold, and the hybrid hasn't tested any other charge. The valence-band top is the perfect cell's highest level, moved by r²SCAN's step from its k-point to the true top, and the gap of 1.7 eV is HSE06's by our DFT code. These values leave out spin–orbit coupling, which narrows the ground state's gap by 0.02 eV.", "As the Fermi level rises through the gap, the defect's charge goes from +1 to 0. (+1/0) lies 0.89 eV above the valence-band top and 0.83 eV below the conduction-band bottom. No negative state was found to be stable in the gap.", "Counting from the valence-band top, the study from r²SCAN's energies, in the same gap, has (+1/0) at 0.87 eV; (0/−1) at 1.40 eV.", "At a charge of +1, with two unpaired electrons and 80% of the atoms' spin on one Ni, it has 4 S at 2.26 to 2.29 Å, where Ag had 4 S at 2.49 to 2.58 Å. At a charge of 0, with one unpaired electron and 80% of the atoms' spin on one Ni, it has 4 S at 2.22 to 2.30 Å, where Ag had 4 S at 2.49 to 2.58 Å."], "on_the_method": {"known_error": "This sort of defect wasn't checked systematically, but donors' levels deeper than 0.1 eV were 0.3 eV from measured ones on average, and anion vacancies' 0.5 eV."}}, "run_times": {"this_property": ["Our DFT code, r²SCAN single point (24 atoms, 24 k-points): 36 s on 4 vCPUs (Intel Xeon).", "Our DFT code, HSE06 single point with band energies (24 atoms, 30 k-points, bands at 7 k-points): 3.8 min on 32 vCPUs (AMD EPYC).", "Our DFT code, r²SCAN single point with band energies (24 atoms, 48 k-points, bands at 4 k-points): 69 s on 4 vCPUs (Intel Xeon).", "Our DFT code, r²SCAN DFPT Γ-point phonons, permittivity and Born charges with their ground state (24 atoms, 80 k-points, further k-points of its own for the field's response): 9.6 min on 16 vCPUs (Intel Xeon).", "pydefect, finite-size charge corrections, 26 runs: 2 to 3 s each on 4 vCPUs, summing to 53 s.", "Its runs, timed or not, include those on the perfect crystal, and the semilocal search for the defect's structures."]}}